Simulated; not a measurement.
{"formula": "TlGaHfBr6", "space_group": "P-31c", "property": "relaxed structure and formation energy", "method": {"name": "r²SCAN+rVV10", "program": "our DFT code"}, "notes": ["A learned potential took the relaxation's first steps, and DFT finished it. No distortion of lower symmetry was looked for, except any that an order of spins or orbitals brings, so the crystal may be unstable against one.", "The values with spin–orbit coupling rest on a further run, with no atom moved. All the others leave it out. In our tests on six compounds, our DFT code and VASP differed by 0.01 eV per atom on average in the coupling's effect on the formation energy.", "The hull is built from a list of measured and predicted phases of these elements, in the same method. Most of those were relaxed by a learned potential and then loosely by DFT, which in a few left the potential's cell as it was.", "In our tests the cohesive energies of 22 transition metals missed by 0.4 eV per atom on average, and a compound carries its elements' errors in proportion.", "Without spin–orbit coupling, which lowers free atoms of Tl, Pb, Bi and Po, the cohesive energy is too high.", "Our list of phases has no other structure of this formula, so none was compared.", "The gap of a halide in r²SCAN+rVV10 is typically 25 to 35% too narrow, by our tests."], "values": {"formation_energy_eV_per_atom": -1.19, "energy_above_hull_meV_per_atom": 67, "cohesive_energy_eV_per_atom": 3.52, "band_gap_eV": 2.59, "gap_is_direct": false, "least_direct_gap_eV": 2.69, "density_g_per_cm3": 4.96, "volume_Å3_per_atom": 34.67, "magnetic_order": "none", "formation_energy_with_spin_orbit_eV_per_atom": -1.167, "band_gap_with_spin_orbit_eV": 2.49, "least_direct_gap_with_spin_orbit_eV": 2.61, "dimensions_of_bonding": 3, "is_polar": false, "nearest_neighbours_Å": {"Hf–Br": 2.61, "Ga–Br": 3.04, "Tl–Br": 3.25}, "neighbours": {"Tl": "6 Br at 3.25 Å [TlBr₆ octahedron, angles 84 to 96°]", "Ga": "6 Br at 3.04 Å [GaBr₆ octahedron, angles 73 to 97°]", "Hf": "6 Br at 2.61 Å [HfBr₆ octahedron]", "Br": "1 Hf at 2.61 Å, 1 Ga at 3.04 Å and 1 Tl at 3.25 Å"}, "lowest_mixture_of_other_formulas": [{"formula": "Tl2HfBr6", "space_group": "P2_1/c", "share_of_atoms": 0.5, "formation_energy_eV_per_atom": -1.362, "structure_is_from": "OQMD"}, {"formula": "HfBr4", "space_group": "C2/c", "share_of_atoms": 0.278, "formation_energy_eV_per_atom": -1.57, "structure_is_by_analogy": true}, {"formula": "GaBr2", "space_group": "C2/m", "share_of_atoms": 0.167, "formation_energy_eV_per_atom": -0.838, "structure_is_from": "Alexandria"}, {"formula": "Ga", "share_of_atoms": 0.056}], "energy_above_that_mixture_meV_per_atom": 67}, "structure": {"cell": {"a": 7.506, "c": 12.79}, "sites": [["Tl", "2b", 0, 0, 0], ["Ga", "2c", "1/3", "2/3", 0.25], ["Hf", "2d", "2/3", "1/3", 0.25], ["Br", "12i", 0.0427, 0.3898, 0.6318]], "relaxed_in": "r²SCAN+rVV10", "before_relaxation": {"source": "a calculated one from the Alexandria database", "space_group": "P-31c", "cell": {"a": 7.604, "c": 13.63}, "sites": [["Tl", "2b", 0, 0, 0], ["Ga", "2c", "1/3", "2/3", 0.25], ["Hf", "2d", "2/3", "1/3", 0.25], ["Br", "12i", 0.0462, 0.3895, 0.6386]]}}, "notes_on_the_results": {"notes": ["Through its 6 Br, Tl shares corners with 6 Ga and 6 Hf. Through its 6 Br, Ga shares edges with 3 Hf, and corners with 6 Tl. Through its 6 Br, Hf shares edges with 3 Ga, and corners with 6 Tl.", "The formation energy is relative to hcp Tl, α-Ga, hcp Hf and solid Br₂.", "No moments survive from a start with parallel spins.", "The band gap is indirect, from Γ to a point near k = (0.67, −0.33, 0.17). The least direct gap lies at Γ. Here k is in the reciprocal axes of the conventional cell."], "on_the_method": {"known_error": "On compounds with a large volume per atom in our tests, it missed measured formation enthalpies by 0.06 eV per atom and volumes by 1.7% on average. Its competing phases and elements may have used any of our builds. Put on one zero, their energies agreed within 0.13 meV per atom in nine of ten, but about one magnetic run in fifty ended in another state."}}, "run_times": {"relaxation_and_ground_state": ["The learned potential PET-MAD, first guess at the structure, which DFT may not use (18 atoms): 10 s on 4 vCPUs (AMD EPYC).", "Our DFT code, r²SCAN+rVV10 single point, 2 runs (18 atoms): 12 s (12 k-points) and 31 s (18 k-points, spin-polarised) on 4 vCPUs (Intel Xeon).", "Our DFT code, r²SCAN+rVV10 relaxation, 2 runs (18 atoms): 11 s (18 k-points, 7 steps) and 13 s (75 k-points, 2 steps) on 16 vCPUs (Intel Xeon).", "Our DFT code, r²SCAN+rVV10 single point with band energies, 2 runs (18 atoms, 18 k-points): 16 s (bands at 25 k-points) and 16 s (bands at 21 k-points) on 16 vCPUs.", "Our DFT code, r²SCAN+rVV10+SOC single point with band energies (18 atoms, 12 k-points, bands at 10 k-points): 20 s on 16 vCPUs (Intel Xeon).", "Together these used 24 vCPU-minutes."]}}